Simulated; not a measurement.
{"formula": "Mg2Mn3O8", "space_group": "P6_3mc", "property": "effective masses", "method": {"name": "r²SCAN+U without spin–orbit coupling or phonons, as the bare bands' conductivity masses, averaged over each edge's carriers at 300 K", "program": "The DFT code and BoltzTraP2 26.3.1"}, "notes": ["A carrier's mass is the harmonic mean over directions.", "The distance to the next band is the least at one k-point, among the states within 0.1 eV of the edge.", "A density-of-states mass is that of one band with both spins which would hold as many carriers.", "The moments are held in their order, which a real crystal may have lost at 300 K. Another order, even of nearly the same energy, can halve or double a heavy mass.", "These masses can depend strongly on the U, and with the same U two codes differed by a quarter in one of our tests. Real carriers in such a crystal may hop as small polarons, which are left out.", "The remaining notes are on the crystal's structure and ground state.", "In our tests on oxides, the gap in r²SCAN with a U missed measured ones by 0.5 eV on average, and was about as often too wide as too narrow.", "r²SCAN+U can choose the wrong magnetic order, or give one to a crystal that really has none."], "caution": "Some of these results are doubtful; see the notes after them.", "values": {"electron_mass_mₑ": 1.5, "electron_masses_by_direction_mₑ": {"in the ab plane": 1.4, "along c": 1.9}, "electron_density_of_states_mass_mₑ": 1.9, "effective_density_of_conduction_states_at_300_K_per_cm3": 6.4e+19, "conduction_bottom_at": "M", "distance_to_the_next_conduction_band_of_its_spin_eV": 0.06, "distance_to_the_conduction_bottom_of_the_other_spin_eV": 0.63, "hole_mass_mₑ": 5.1, "hole_masses_by_direction_mₑ": {"in the ab plane": 5.2, "along c": 5.0}, "hole_density_of_states_mass_mₑ": 4.4, "effective_density_of_valence_states_at_300_K_per_cm3": 2.3e+20, "valence_top_at": "Γ", "distance_to_the_next_valence_band_of_its_spin_eV": 0.0, "distance_to_the_valence_top_of_the_other_spin_eV": 0.35}, "structure": {"cell": {"a": 5.751, "c": 9.254}, "sites": [["Mg", "2b", "1/3", "2/3", 0], ["Mg", "2b", "1/3", "2/3", 0.3952], ["Mn", "6c", 0.1638, 0.8362, 0.675], ["O", "2a", 0, 0, 0.0694], ["O", "2b", "1/3", "2/3", 0.7836], ["O", "6c", 0.159, 0.841, 0.277], ["O", "6c", 0.4816, 0.5184, 0.5573]], "relaxed_in": "r²SCAN+U (U = 1.7 eV on Mn)", "starting_structure": "a calculated one from the Materials Project"}, "ground_state": {"method": "r²SCAN+U", "program": "dft", "energy_above_hull_meV_per_atom": 21, "magnetic_order": "ferromagnetic"}, "notes_on_the_results": {"notes": ["Two bands of one spin meet at the valence top, to within 5 meV.", "The gap of these bands, 1.81 eV, is well under HSE06's, 3.12, but HSE06 can overstate the gaps of such compounds, so either may be the nearer.", "The remaining notes are on the crystal's structure and ground state.", "The crystal lies 21 meV per atom above another structure of this formula, one built by analogy with a form of Ca₂Pt₃O₈, in space group R-3m."], "on_the_method": {"known_error": "We have no test on magnets or on bands as narrow as its holes', whose masses depend strongly on the functional and the U, and whose real carriers often hop as small polarons."}}, "run_times": {"this_property": ["r²SCAN+U single point with band energies, 7 runs (26 atoms, 196 k-points, spin-polarised): from 15 s (bands at 10 k-points) to 1.8 min (bands at 160 k-points) on 16 vCPUs, summing to 7.4 min.", "BoltzTraP2, band interpolation and Boltzmann transport (26 atoms, 13 bands, 114 irreducible k-points): 9 s on 4 vCPUs (AMD EPYC).", "Together these used 2.0 vCPU-hours."]}}